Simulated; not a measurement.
{"formula": "Sr2PtAgSn2", "space_group": "Pmc2_1", "property": "optical response and colour of a metal", "method": {"name": "r²SCAN", "program": "dft", "known_error": "In our tests on 21 metals, its reflectance near 633 nm missed the measured one by 4 percentage points in the median, but by 19 to 28 in copper, TiN and AuAl₂, and in an earlier test by 38 in VN."}, "notes": ["The spectrum is that of independent particles, without local fields or spin–orbit coupling. The free electrons' damping isn't calculated, but taken as 0.1 eV. The transitions between bands are smeared by 0.1 eV, and their lifetimes, which would smooth peaks and dips, are left out.", "A reflectance is a flat surface's at normal incidence, and the colour is that of its mirror reflection in daylight. They and ε are means over polarisations. The film is free-standing and has that mean ε, and the sunlight is AM1.5G. The sphere is far smaller than the wavelength, and a value for a range is a mean over photon energy. The dip is the lowest clear local minimum from 390 to 750 nm, and its place is only rough.", "The lowest plasmon is taken as the first energy at which ε₁ rises through zero with an ε₂ under 2, or under 5 if that zero is sharp. The strongest peak of energy loss can lie far higher. Over 8 eV ε₁ often grazes zero, so the plasmon can be many eV wide, and another zero could have counted. Its energy hasn't been tested against measurement."], "structure": {"cell": {"a": 4.818, "b": 8.181, "c": 7.829}, "sites": [["Sr", "2a", 0, 0.0536, 0], ["Sr", "2b", 0.5, 0.4449, 0.0237], ["Pt", "2a", 0, 0.3387, 0.7065], ["Ag", "2b", 0.5, 0.1589, 0.316], ["Sn", "2a", 0, 0.3457, 0.3341], ["Sn", "2b", 0.5, 0.1758, 0.6948]], "relaxed_in": "r²SCAN", "starting_structure": "a calculated one, made by putting other elements into a structure from the Materials Project or the Crystallography Open Database and relaxing it with the learned potential PET-OMat"}, "values": {"unscreened_plasma_energy_of_free_electrons_eV": 3.27, "least_unscreened_plasma_energy_over_polarisations_eV": 2.66, "polarisation_of_plasmon_and_onset": "along a", "lowest_plasmon_eV": 11.51, "interband_onset_eV": null, "reflectance_percent": {"450 nm": 48, "550 nm": 44, "633 nm": 38, "650 nm": 42}, "permittivity_at_633_nm": {"ε1": 2.1, "ε2": 10}, "dip_in_reflectance": {"wavelength_nm": 610, "reflectance_percent": 36}, "interband_ε2": {"0.5 eV": 55, "0.75 eV": 34, "1 eV": 26, "1.25 eV": 17, "1.5 eV": 12, "2 eV": 10, "3 eV": 9.4, "5 eV": 5.1}, "colour_CIELAB": {"L*": 71, "a*": -5, "b*": -5, "C*": 7}, "sunlight_absorbed_by_an_opaque_piece_percent": 48, "daylight_through_a_10_nm_film_percent": 33, "width_of_hyperbolic_range_eV": 0.0, "absorption_of_a_small_sphere_in_water_um2_per_um3": {"400 to 700 nm": 21, "700 to 1350 nm": 8.4}, "mean_interband_ε2_from_800_to_2500_nm": 27}, "ground_state": {"method": "r²SCAN", "program": "dft", "energy_above_hull_meV_per_atom": 38, "magnetic_order": "none"}, "notes_on_the_results": {"notes": ["The free electrons' plasma energy is 3.27 eV (3.9 along a, 3.1 along b and 2.7 along c). The plasmon is given for light polarised along a, where the crystal conducts best. That polarisation's ε₁ first rises through zero at 1.92 eV, but with an ε₂ of 7.4 that is too damped to count as a plasmon. The lowest zero that is sharp, or has little loss, is the plasmon at 11.51 eV.", "Up to 8 eV, the mean ε₂ of the transitions between bands has a local peak of 15 at 2.4 eV. For light polarised along a, the ε₂ of the transitions between bands is already over 1 at 0.3 eV, the lowest energy that is looked at, so no onset is given. A clear window, in which it stays under 1 just above the plasmon, is looked for only where the plasmon lies under 5 eV.", "At 633 nm, by axis, ε is 1.2 + 7.4i along a, 0.48 + 6.3i along b and 4.6 + 17i along c. Depending on the polarisation, it reflects 34% along a, 33% along b and 47% along c, a contrast of 14 points.", "Between 0.5 and 5 eV, a small sphere of it in water absorbs with its most prominent peak at 1.88 eV, where its cross-section for each volume is 20 μm² per μm³ and ε is −1.9 + 6.9i for the polarisation that absorbs most. By 5 eV that cross-section has risen further, to 86. The sphere's plasmon needs ε₁ near −3.5 and a small ε₂.", "From 3.04 eV to 4.20 eV, ε₁ is negative for one polarisation and positive for another, and that is the widest of several such stretches. But to count as hyperbolic it has to be larger in size than ε₂ in both, and no such range is 0.05 eV wide. Within that stretch it comes nearest at 3.29 eV, where ε is 1.8 + 6.4i along a, −2.5 + 8.9i along b and 0.27 + 6.9i along c."]}, "run_times": {"this_property": ["r²SCAN single point with independent-particle optics (12 atoms, 192 k-points, 96-point k-mesh for the optics, 202 bands, k·p interpolation between the k-points): 6.3 min on 4 vCPUs (Intel Xeon)."]}}